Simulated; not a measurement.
{"formula": "KScO2", "space_group": "R-3m", "property": "lattice thermal conductivity", "of": {"temperature_K": 300}, "method": {"name": "the phonons' Boltzmann equation with three-phonon, four-phonon and isotope scattering, and wave-like tunnelling between branches, on forces from r²SCAN", "program": "The DFT code, phono3py 4.13 and FourPhonon 1.3, with our own scripts for the force constants", "known_error": "In our test of r²SCAN near 300 K on 44 crystals that are bonded in three dimensions, it lay typically 13% above single crystals' measured values and 50% above polycrystals', and one in ten was off by a factor of 2."}, "notes": ["The crystal is taken as perfectly ordered, and any mixing of its elements on one kind of site, as in a solid solution, would usually lower the conductivity, and greatly if their masses differ widely.", "The conductivity is a mean over directions, for the perfect lattice as it is at 0 K, whether or not that survives to this temperature.", "The force constants were fitted to the forces in 108 randomly displaced supercells, with Born charges found by perturbation theory with r²SCAN.", "The strongest bonds set the cubic forces' share, which says little of a loosely held atom.", "The carriers' medians are weighted by the heat that each mode carries, and that of the free path needn't be the product of the other two. These medians follow whichever modes still carry the heat, so more scattering can raise them.", "Branches are counted from the lowest at each wavevector.", "The phonons' mesh has 3,969 wavevectors, and a listed mode's share of the heat is that of all its equivalent wavevectors together. The modes nearest Γ also stand for the longer waves that the mesh misses, so their shares, and those of the lowest frequencies, depend on the mesh.", "Tunnelling between branches is in the conductivity, and is left out of the shares of the heat and of the medians.", "The grains' walls are taken to scatter every phonon. The values by axis within one grain have the bulk crystal's tunnelling.", "Wavevectors q are in the reciprocal axes of the conventional cell.", "The remaining notes are on the crystal's structure and ground state.", "The gap in r²SCAN is typically 20 to 30% too narrow, by our tests."], "values": {"conductivity_W_per_m_K": 9.9, "conductivity_by_axis_W_per_m_K": {"a": 11, "b": 11, "c": 7.2}, "isotopically_pure_conductivity_W_per_m_K": 10, "conductivity_in_100_nm_grains_W_per_m_K": 7.3, "conductivity_by_axis_within_one_100_nm_grain_W_per_m_K": {"a": 8.7, "b": 8.7, "c": 4.7}, "frequency_below_which_heat_is_carried_in_100_nm_grains_cm-1": {"50%": 143, "90%": 320}, "percent_of_heat_by_the_lowest_three_branches_in_100_nm_grains": 59, "lattice_thermal_diffusivity_mm2_per_s": 4.0, "isochoric_heat_capacity_MJ_per_m3_K": 2.5, "heat_carriers": {"median_free_path_nm": 16, "median_speed_km_per_s": 4.0, "median_lifetime_ps": 4.4, "percent_of_heat_capacity_that_carries_half_the_heat": 2.7}, "frequency_below_which_heat_is_carried_cm-1": {"50%": 116, "90%": 286}, "percent_of_heat_by_frequency_cm-1": {"0 to 50": 20, "50 to 100": 25, "100 to 150": 21, "150 to 200": 14, "200 to 250": 6, "250 to 300": 6, "300 to 350": 3, "350 to 400": 2, "over 400": 4}, "percent_of_heat_by_branch": {"1": 18, "2": 26, "3": 24, "4": 7, "5": 12, "6": 6, "7 to 12": 8}, "modes_that_carry_the_most_heat": [{"branch": 3, "at": "q = (1/21, 0, 0)", "equivalent_wavevectors": 6, "frequency_cm-1": 47, "speed_km_per_s": 7.9, "lifetime_ps": 38, "percent_of_heat": 5.0}, {"branch": 2, "at": "q = (1/21, 0, 0)", "equivalent_wavevectors": 6, "frequency_cm-1": 28, "speed_km_per_s": 4.8, "lifetime_ps": 56, "percent_of_heat": 2.7}, {"branch": 2, "at": "q = (0, 1/21, 1/3)", "equivalent_wavevectors": 6, "frequency_cm-1": 42, "speed_km_per_s": 4.9, "lifetime_ps": 52, "percent_of_heat": 2.4}, {"branch": 2, "at": "q = (1/21, 0, 1/3)", "equivalent_wavevectors": 6, "frequency_cm-1": 42, "speed_km_per_s": 4.9, "lifetime_ps": 52, "percent_of_heat": 2.4}, {"branch": 1, "at": "q = (1/21, 0, 1/3)", "equivalent_wavevectors": 6, "frequency_cm-1": 35, "speed_km_per_s": 4.2, "lifetime_ps": 61, "percent_of_heat": 2.1}, {"branch": 3, "at": "q = (0, 0, 1/3)", "equivalent_wavevectors": 2, "frequency_cm-1": 47, "speed_km_per_s": 7.7, "lifetime_ps": 39, "percent_of_heat": 1.9}, {"branch": 3, "at": "q = (0, 1/21, 1/3)", "equivalent_wavevectors": 6, "frequency_cm-1": 59, "speed_km_per_s": 6.8, "lifetime_ps": 16, "percent_of_heat": 1.5}, {"branch": 1, "at": "q = (1/21, 1/21, 1/3)", "equivalent_wavevectors": 12, "frequency_cm-1": 52, "speed_km_per_s": 4.3, "lifetime_ps": 20, "percent_of_heat": 1.1}], "heat_capacity_weighted_anharmonic_linewidth_percent_of_frequency": 1.9, "cubic_forces_at_classical_thermal_displacements_percent_of_harmonic": 16, "four_phonon_percent_of_heat_carrying_phonons_scattering": 7, "tunnelling_percent_of_conductivity": 2}, "structure": {"cell": {"a": 3.213, "c": 18.314}, "sites": [["K", "3a", 0, 0, 0], ["Sc", "3b", 0, 0, 0.5], ["O", "6c", 0, 0, 0.226]], "relaxed_in": "r²SCAN", "starting_structure": "a calculated one from the Materials Project"}, "ground_state": {"method": "r²SCAN", "program": "dft", "energy_above_hull_meV_per_atom": 0, "magnetic_order": "none"}, "notes_on_the_results": {"notes": ["The conductivity would be 8% higher without four-phonon scattering, and 3% lower in the relaxation-time approximation.", "Our own correction for the longest sound waves, which phono3py's mesh samples poorly, gives 8% of the conductivity.", "By the fitted force constants, the lowest optical mode at Γ is 129 cm⁻¹, moving the atoms mostly perpendicular to c, with 65% of its kinetic energy on K and 29% on Sc; and the lowest mode of the waves that double the cell, at q = (0, 0, 3/2), is 80 cm⁻¹, moving the atoms mostly perpendicular to c, with 68% of its kinetic energy on Sc and 32% on O.", "A separate calculation of its harmonic spectrum, by frozen waves, found no imaginary mode at its own wavevectors."]}, "run_times": {"this_property": ["Drawing of randomly displaced supercells: 1 s on 4 vCPUs (AMD EPYC).", "r²SCAN single point, 112 runs: from 6 s (16 atoms, 2×2×2 k-mesh) to 32 s (32 atoms, 18 k-points) on 4 vCPUs (AMD EPYC), summing to 23 min.", "r²SCAN DFPT permittivity and Born charges with their ground state (4 atoms, 196 k-points, further k-points of its own for the field's response): 10 s on 4 vCPUs (AMD EPYC).", "phono3py and FourPhonon, phonon Boltzmann transport with three-phonon scattering and randomly sampled four-phonon processes, after a fit of force constants to given forces (4 atoms, 3,969 three-phonon q-points): 5.1 min on 16 vCPUs (Intel Xeon).", "Together these used 2.9 vCPU-hours."]}}